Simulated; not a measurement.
{"series": "Co through openings in monolayer h-BN", "what_changes": "the opening", "about": "These values are gathered from the members' own records, and the series may have further members that aren't given here. A pair of members is compared in the methods that have both. The methods disagree on it if two put it in opposite orders, each by more than any stated margin, and it's otherwise too close to tell if one is within that margin. Signs are counted likewise. A percentage is null where the mean size is within the margin. Agreement between methods doesn't show that they're right.", "quantities": [{"quantity": "the barrier for one neutral atom to pass through, from where it lands on the upper face (0 where it falls into the opening; a low one can hide a deep trap, as it leaves out the energy to get away), in eV", "methods_and_checks": ["Plane-wave PAW DFT in our DFT code, on a neutral, free-standing sheet. r²SCAN+rVV10 (in TaS₂ and NbS₂, rev-vdW-DF2) relaxed the minima and paths, which the learned potential PET-MAD-S 1.6 proposed, and the other functionals are single points at its structures. The barriers are unchecked, as we found no measured one for a metal's passage through a known opening. Against related measurements, mostly on supported sheets or bulk crystals, r²SCAN+rVV10 missed two of our marks. Taking a top under the free atom's energy plus 0.3 eV as passable, it gave 4 of 5 reported outcomes (3 of them inferred with DFT's help), but not the only one that was blocked, Au at bilayer silica. For K on graphene it gave a binding 46% (0.46 eV) stronger, and a height just over 7% lower, than those on graphite, against marks of 25% and 7%. It met our marks on 6 bond lengths in graphene's holes (1.2% off on average; 4 are EXAFS fits of N-doped carbon powders) and on adatoms' sites and magnetism (5 of 6 right, but not Co's site). The search can miss a lower path or minimum. A second one, with other random starts and twice the effort, moved 5 of 58 random cases' barriers by over 0.1 eV: one down by 0.4 eV (53%), and four up by 8 to 14%. Another learned potential led DFT to a barrier over 0.1 eV lower in 2 of 27 (by 4 to 5%), and to such a deeper minimum in 1 of 28 (by 7% of its binding). Cells about twice as large moved 10 barriers by 0.05 eV on average (1.5% of their mean, but 45% of the smallest), and their binding energies by up to 7%, though the cases that depend most on the k-mesh weren't among them. In 4 cases VASP, on the same structures, differed by up to 0.02 eV in the barrier (at most 8%) and up to 0.13 eV in the binding energy (29% of that one)."], "members": [{"member": "a 21.8° tilt boundary of pentagons and heptagons, with B–B bonds", "note": "In r²SCAN+rVV10 the cell's moment is 3 μB at the upper landing and 1 at the top, so the barrier assumes that the spin changes freely on the way.", "r²SCAN+rVV10": 1.68, "HSE06+rVV10": 2.24, "rev-vdW-DF2": 1.07, "RPBE": 1.25}, {"member": "a 21.8° tilt boundary of pentagons and heptagons, with N–N bonds", "note": "The highest hop stays outside the sheet, on one face, so the crossing itself is easier than the barrier.", "r²SCAN+rVV10": 1.28, "HSE06+rVV10": 1.43, "rev-vdW-DF2": 1.01, "RPBE": 1.06}, {"member": "no defect", "note": "In r²SCAN+rVV10 the cell's moment is 3 μB at the upper landing and 1 at the top, so the barrier assumes that the spin changes freely on the way.", "r²SCAN+rVV10": 5.49, "HSE06+rVV10": 6.22, "rev-vdW-DF2": 4.63, "RPBE": 4.53}, {"member": "a single B vacancy", "note": "In r²SCAN+rVV10 the cell's moment is 0 μB at the upper landing and 2 at the top, so the barrier assumes that the spin changes freely on the way. In r²SCAN+rVV10 the opening holds the atom 7.8 eV more tightly than the perfect sheet does, so getting away costs more than passing.", "r²SCAN+rVV10": 0.96, "HSE06+rVV10": 0.95, "rev-vdW-DF2": 1.23, "RPBE": 1.15}, {"member": "a single B vacancy whose 3 rim atoms are replaced by O", "note": "In r²SCAN+rVV10 the cell's moment is 3 μB at the upper landing and 1 at the top, so the barrier assumes that the spin changes freely on the way.", "r²SCAN+rVV10": 2.05, "HSE06+rVV10": 2.4, "rev-vdW-DF2": 1.29, "RPBE": 1.45}, {"member": "a single N vacancy", "note": "In r²SCAN+rVV10 the opening holds the atom 4.2 eV more tightly than the perfect sheet does, so getting away costs more than passing.", "r²SCAN+rVV10": 3.16, "HSE06+rVV10": 3.35, "rev-vdW-DF2": 3.04, "RPBE": 3.27}, {"member": "a divacancy", "note": "In r²SCAN+rVV10 the opening holds the atom 6.9 eV more tightly than the perfect sheet does, so getting away costs more than passing.", "r²SCAN+rVV10": 0.16, "HSE06+rVV10": 0.14, "rev-vdW-DF2": 0.24, "RPBE": 0.26}, {"member": "a four-atom hole (one B and its three neighbours)", "note": "From above the atom relaxes as far as it does from below, so no barrier was found on the way in. What holds it back is the depth of its minimum. In r²SCAN+rVV10 the opening holds the atom 2.3 eV more tightly than the perfect sheet does, so getting away costs more than passing.", "r²SCAN+rVV10": 0.0}, {"member": "a four-atom hole (one N and its three neighbours)", "note": "From above the atom relaxes as far as it does from below, so no barrier was found on the way in. What holds it back is the depth of its minimum. In r²SCAN+rVV10 the opening holds the atom 6.8 eV more tightly than the perfect sheet does, so getting away costs more than passing.", "r²SCAN+rVV10": 0.0}, {"member": "a four-atom hole (one N and its three neighbours) whose 6 rim atoms are replaced by O", "note": "In r²SCAN+rVV10 the cell's moment is 3 μB at the upper landing and 1 at the top, so the barrier assumes that the spin changes freely on the way.", "r²SCAN+rVV10": 0.69, "HSE06+rVV10": 0.59, "rev-vdW-DF2": 0.46, "RPBE": 0.76}, {"member": "a four-atom hole (one N and its three neighbours) whose 6 rim atoms each carry one H", "r²SCAN+rVV10": 0.74, "HSE06+rVV10": 0.74, "rev-vdW-DF2": 0.67, "RPBE": 0.72}, {"member": "a six-atom hole (one ring)", "note": "From above the atom relaxes as far as it does from below, so no barrier was found on the way in. What holds it back is the depth of its minimum. In r²SCAN+rVV10 the opening holds the atom 4.1 eV more tightly than the perfect sheet does, so getting away costs more than passing.", "r²SCAN+rVV10": 0.0}, {"member": "a six-atom hole (one ring) whose 6 rim atoms each carry one H", "note": "A negative barrier means that those single points put the top's structure under the landing's, so that they show no barrier at that structure. In r²SCAN+rVV10 the cell's moment is 3 μB at the upper landing and 1 at the top, so the barrier assumes that the spin changes freely on the way.", "r²SCAN+rVV10": 0.55, "HSE06+rVV10": 0.82, "rev-vdW-DF2": -0.11, "RPBE": 0.12}], "agreement": {"margin": 0.1, "all methods": {"on_each_member's_sign": {"agree": 9, "disagree": 1}, "on_each_pair's_order": {"agree": 37, "disagree": 4, "too_close_to_tell": 4}}, "HSE06+rVV10 against r²SCAN+rVV10": {"on_each_member's_sign": {"agree": 10, "disagree": 0}, "on_each_pair's_order": {"agree": 42, "disagree": 1, "too_close_to_tell": 2}, "mean_difference": 0.212, "mean_absolute_difference_as_percent_of_the_mean_size": 14.2, "mean_absolute_difference_in_changes_between_members_as_percent_of_their_mean_size": 18.6}, "rev-vdW-DF2 against r²SCAN+rVV10": {"on_each_member's_sign": {"agree": 9, "disagree": 1}, "on_each_pair's_order": {"agree": 39, "disagree": 3, "too_close_to_tell": 3}, "mean_difference": -0.323, "mean_absolute_difference_as_percent_of_the_mean_size": 23.4, "mean_absolute_difference_in_changes_between_members_as_percent_of_their_mean_size": 26.9}, "RPBE against r²SCAN+rVV10": {"on_each_member's_sign": {"agree": 10, "disagree": 0}, "on_each_pair's_order": {"agree": 41, "disagree": 1, "too_close_to_tell": 3}, "mean_difference": -0.219, "mean_absolute_difference_as_percent_of_the_mean_size": 18.7, "mean_absolute_difference_in_changes_between_members_as_percent_of_their_mean_size": 25.8}}}, {"quantity": "the atom's binding energy in the deepest minimum that was found at the opening with the sheet's atoms in their places, from the free atom (positive where it binds), in eV", "methods_and_checks": ["Plane-wave PAW DFT in our DFT code, on a neutral, free-standing sheet. r²SCAN+rVV10 (in TaS₂ and NbS₂, rev-vdW-DF2) relaxed the minima and paths, which the learned potential PET-MAD-S 1.6 proposed, and the other functionals are single points at its structures. The barriers are unchecked, as we found no measured one for a metal's passage through a known opening. Against related measurements, mostly on supported sheets or bulk crystals, r²SCAN+rVV10 missed two of our marks. Taking a top under the free atom's energy plus 0.3 eV as passable, it gave 4 of 5 reported outcomes (3 of them inferred with DFT's help), but not the only one that was blocked, Au at bilayer silica. For K on graphene it gave a binding 46% (0.46 eV) stronger, and a height just over 7% lower, than those on graphite, against marks of 25% and 7%. It met our marks on 6 bond lengths in graphene's holes (1.2% off on average; 4 are EXAFS fits of N-doped carbon powders) and on adatoms' sites and magnetism (5 of 6 right, but not Co's site). The search can miss a lower path or minimum. A second one, with other random starts and twice the effort, moved 5 of 58 random cases' barriers by over 0.1 eV: one down by 0.4 eV (53%), and four up by 8 to 14%. Another learned potential led DFT to a barrier over 0.1 eV lower in 2 of 27 (by 4 to 5%), and to such a deeper minimum in 1 of 28 (by 7% of its binding). Cells about twice as large moved 10 barriers by 0.05 eV on average (1.5% of their mean, but 45% of the smallest), and their binding energies by up to 7%, though the cases that depend most on the k-mesh weren't among them. In 4 cases VASP, on the same structures, differed by up to 0.02 eV in the barrier (at most 8%) and up to 0.13 eV in the binding energy (29% of that one)."], "members": [{"member": "a 21.8° tilt boundary of pentagons and heptagons, with B–B bonds", "r²SCAN+rVV10": 1.37, "HSE06+rVV10": 0.81, "rev-vdW-DF2": 1.24, "RPBE": 0.78}, {"member": "a 21.8° tilt boundary of pentagons and heptagons, with N–N bonds", "r²SCAN+rVV10": 1.64, "HSE06+rVV10": 0.84, "rev-vdW-DF2": 1.87, "RPBE": 1.5}, {"member": "no defect", "r²SCAN+rVV10": 0.76, "HSE06+rVV10": 0.26, "rev-vdW-DF2": 0.56, "RPBE": 0.0}, {"member": "a single B vacancy", "r²SCAN+rVV10": 8.55, "HSE06+rVV10": 7.97, "rev-vdW-DF2": 8.97, "RPBE": 8.03}, {"member": "a single B vacancy whose 3 rim atoms are replaced by O", "r²SCAN+rVV10": 0.95, "HSE06+rVV10": 0.45, "rev-vdW-DF2": 0.66, "RPBE": -0.02}, {"member": "a single N vacancy", "r²SCAN+rVV10": 4.91, "HSE06+rVV10": 3.8, "rev-vdW-DF2": 5.49, "RPBE": 4.6}, {"member": "a divacancy", "r²SCAN+rVV10": 7.65, "HSE06+rVV10": 7.21, "rev-vdW-DF2": 7.33, "RPBE": 6.53}, {"member": "a four-atom hole (one B and its three neighbours)", "r²SCAN+rVV10": 3.07, "HSE06+rVV10": 2.24, "rev-vdW-DF2": 3.2, "RPBE": 2.45}, {"member": "a four-atom hole (one N and its three neighbours)", "r²SCAN+rVV10": 7.59, "HSE06+rVV10": 6.82, "rev-vdW-DF2": 6.5, "RPBE": 5.56}, {"member": "a four-atom hole (one N and its three neighbours) whose 6 rim atoms are replaced by O", "r²SCAN+rVV10": 0.71, "HSE06+rVV10": 0.27, "rev-vdW-DF2": 0.48, "RPBE": -0.04}, {"member": "a four-atom hole (one N and its three neighbours) whose 6 rim atoms each carry one H", "r²SCAN+rVV10": 0.82, "HSE06+rVV10": 0.32, "rev-vdW-DF2": 0.62, "RPBE": 0.07}, {"member": "a six-atom hole (one ring)", "r²SCAN+rVV10": 4.87, "HSE06+rVV10": 4.38, "rev-vdW-DF2": 4.79, "RPBE": 4.32}, {"member": "a six-atom hole (one ring) whose 6 rim atoms each carry one H", "r²SCAN+rVV10": 0.93, "HSE06+rVV10": 0.4, "rev-vdW-DF2": 0.73, "RPBE": 0.27}], "agreement": {"margin": 0.1, "all methods": {"on_each_member's_sign": {"agree": 9, "disagree": 0, "too_close_to_tell": 4}, "on_each_pair's_order": {"agree": 67, "disagree": 1, "too_close_to_tell": 10}}, "HSE06+rVV10 against r²SCAN+rVV10": {"on_each_member's_sign": {"agree": 13, "disagree": 0}, "on_each_pair's_order": {"agree": 70, "disagree": 0, "too_close_to_tell": 8}, "mean_difference": -0.619, "mean_absolute_difference_as_percent_of_the_mean_size": 18.4, "mean_absolute_difference_in_changes_between_members_as_percent_of_their_mean_size": 6.3}, "rev-vdW-DF2 against r²SCAN+rVV10": {"on_each_member's_sign": {"agree": 13, "disagree": 0}, "on_each_pair's_order": {"agree": 71, "disagree": 0, "too_close_to_tell": 7}, "mean_difference": -0.106, "mean_absolute_difference_as_percent_of_the_mean_size": 9.4, "mean_absolute_difference_in_changes_between_members_as_percent_of_their_mean_size": 13.2}, "RPBE against r²SCAN+rVV10": {"on_each_member's_sign": {"agree": 9, "disagree": 0, "too_close_to_tell": 4}, "on_each_pair's_order": {"agree": 70, "disagree": 0, "too_close_to_tell": 8}, "mean_difference": -0.752, "mean_absolute_difference_as_percent_of_the_mean_size": 22.3, "mean_absolute_difference_in_changes_between_members_as_percent_of_their_mean_size": 14.0}}}]}